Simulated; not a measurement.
{"property": "core-level binding energies and their shifts (XPS)", "surface": "bare β-Si₃N₄(0001)", "species": "GaEt3 (triethylgallium), after a reaction on the surface. It is split into C2H5Ga (bonded to the surface's N) and 2 × C2H5 (bonded to the surface's Si). Within the adsorbate 2 Ga–C bonds opened.", "structure_from": "r²SCAN+rVV10 in our DFT code relaxed it, after a search with a learned potential. That search was for the whole adsorbate and met this product on the way, so other products may lie lower, and the barrier to it wasn't calculated. In that functional it lies at -5.75 eV from the clean slab and the free adsorbate.", "series": ["Core levels of the products of the adsorption of GaEt3 on β-Si₃N₄(0001), changing how the surface is ended"], "slab": "The slab was cut from the bulk crystal, with five atomic planes. Its lowest layers are held at the bulk's places, and their cut bonds are capped with H. Its top was annealed with the learned potential PET-MAD-S 1.6, and r²SCAN+rVV10 then chose among several forms. Here its cell has 45 Si, 60 N, 33 H, Ga and 6 C in all, on 1.50 nm², which makes 0.67 of the added species per nm². This is the cleaved face, whose threefold Si and twofold N atoms have states in the gap. The crystal's own narrow channels run straight through the slab, to its held back. The clean face is metastable, as a rearranged form of a slab of 123 atoms lies about 1.5 eV lower in r²SCAN+rVV10.", "definition": "A binding energy is the energy that takes one electron out of that atom's core shell, with the other electrons relaxed and the nuclei held, as in the main line of an X-ray photoelectron spectrum (XPS). It counts from the clean face's vacuum level, with the substrate's own lines held where they are on the clean face, as spectra are aligned in practice. A measured spectrum counts from the sample's Fermi level, and so lies several eV lower, so it's the distances between the lines here, the substrate's included, that compare with one. A shift is this line less the other, so that a positive one is a higher binding energy. Its initial-state part is the change in the depth of the shell's Kohn–Sham level without a hole, and its final-state part is the rest, which is negative where the hole is better screened. Satellites, multiplets and vibrations are left out.", "method": "Plane-wave PAW DFT in VASP 6.6.1, in r²SCAN, HSE06 and PBEsol, all on that one structure, with a cutoff of 450 eV, real-space projectors, Gaussian smearing of 0.05 eV, the Γ point, and the Coulomb kernel cut off across the vacuum. The PAW files are Si_GW, N_GW, H, Ga_d and C. Each energy is the difference of two self-consistent total energies, with and without the hole (ΔSCF). The hole is spherical and has no spin, and the rest of the core is frozen. The runs have no spin. The electron leaves the slab. Our own classical correction turns the thin slab, with a hole in every cell, into a thick solid with one hole. It treats the hole as a charge in a layered dielectric (after Komsa and Pasquarello, Phys. Rev. Lett. 110, 095505, 2013), whose permittivity is the slab's own answer to a field in r²SCAN. With a hole the bands' fillings are held, with few or no empty bands, so VASP's warnings of too few bands and of their order are expected. The energy is minimised until a step gains under 3 meV, or for at most 16 steps (twice, if those still gain over 30), in PBEsol from the ground state's orbitals, and then in each other functional from the last one's. That aims at the state which grows out of the ground state, though where the hole pulls an empty level down, electrons can drift into it. Charges are Bader's, from critic2, and count the hole's own. They're only a rough guide to a shift, since a hole makes its atom's basin swell, and the border between two atoms of one element moves easily. So a species' gain of Bader electrons overstates what the hole draws from the slab, most of all where its atom is bonded to the surface. A bond here is a distance within about 0.4 Å of the sum of two covalent radii.", "scale": "The calculation gives only differences, so each functional is made to match one measured line of each element, which no shift depends on: Ga 2p3/2 at 1116.4 eV from the Fermi level in gallium (as given by the X-Ray Data Booklet), with HSE06 made to match r²SCAN on GaMe3 gas instead; C 1s at 290.84 eV in CH4 gas (as given by Wang and Chong, 2025); Si 2p3/2 at 107.1 eV in SiH4 gas (our estimate from the 107.3 eV that Ozaki et al., 2016 give for Si 2p, which we take for the doublet's centre); N 1s at 405.52 eV in NH3 gas (as given by Jana and Herbert, 2023). ", "known_errors": "Our lab check was on OH, water and small molecules on oxides, half of them on TiO₂. r²SCAN missed 14 measured shifts between two lines of one element in one sample by 0.30 eV on average, or 11% of their mean size (HSE06 by 0.31 eV and PBEsol by 0.29 eV), and by 1.1 at most, and had the right sign in 14 of the 14 of 0.2 eV or more. It missed 4 distances between lines of unlike elements by 0.34 eV on average, or 0.16% (HSE06 by 0.26 eV and PBEsol by 0.53 eV), and by 0.5 at most. That met our own marks. It had no case like this one, with such a species on this sort of substrate, so these values' errors may be larger. The scale of Ga is set in a metallic crystal, and carries over to other materials less well. On such scales r²SCAN's binding energies of gases were off from measurements by -0.1 to +0.1 eV for Sn, -1.2 to -0.3 eV for Ti, -1.1 to -0.3 eV for Cr, +0.3 to +0.4 eV for Fe and +0.2 to +0.9 eV for Co (at most 0.3%), and no other element was tested. A distance between such a line and another element's has that error too, and shifts between like compounds should be surer. On the molecules by which we chose the PAW files, r²SCAN's shifts differed on average from those of all-electron PySCF, whose whole core relaxes, by 0.04 eV for Ga (2%; 4 molecules; 0.29 eV in the final-state part alone), 0.05 eV for C (1%; 10 molecules; 0.03 eV in the final-state part alone), 0.18 eV for Si (7%; 6 molecules; 0.11 eV in the final-state part alone) and 0.04 eV for N (1%; 8 molecules; 0.02 eV in the final-state part alone). In tests on a few insulators and semiconductors, a line moved by 0.03 eV on average and 0.16 at most with the holes twice as far apart, at the same coverage (21 holes, in PBEsol); by 0.03 eV on average and 0.10 at most with a thicker slab (9 holes, in PBEsol); by 0.01 eV on average and 0.08 at most with a finer k-mesh (15 holes, in PBEsol); by 0.03 eV on average and 0.13 at most with a cutoff of 600 eV and exact projectors (9 holes, in r²SCAN). Between our thin slabs of one compound, the distance of the substrate's own lines from each other varies by up to about 0.4 eV (0.7 in SrTiO₃). No shift of a surface species from a free molecule was checked against measurements, and such a one also has the error of the face's vacuum level. The lines are for this coverage, and include the field of the species in the other cells. In three PBEsol tests outside metals, a quarter of the coverage moved a line by 0.14 to 0.37 eV, or 14 to 27% of the species' change to the vacuum level. A line also depends on its structure: bonds 0.02 Å shorter moved one molecule's Hf 4f by 0.22 eV.", "substrate": {"about": "Its own lines are of a hole on one atom near the clean slab's middle, which is only 3 Å under its outermost atoms, moved by their initial-state shifts to the mean of that element's atoms there.", "binding_energy_eV": {"Si 2p3/2": {"r²SCAN": 106.81, "HSE06": 106.81, "PBEsol": 106.73}, "N 1s": {"r²SCAN": 402.64, "HSE06": 402.66, "PBEsol": 402.81}}, "standard_deviation_of_those_atoms'_levels_in_r²SCAN_eV": {"Si": 0.15, "N": 0.25}, "electronic_permittivity_in_the_slab's_middle_in_r²SCAN": 4.3, "change_of_the_vacuum_level_from_the_clean_face's_in_r²SCAN_eV": -0.74}, "lines": [{"line": "Ga 2p3/2", "atom": "Ga1", "which_is": "Ga in C2H5Ga, bonded to C, and to 3 N of the surface", "atoms_like_it_with_itself": 1, "bond_lengths_ang": {"C": [2.0], "surface N": [2.01, 2.04, 2.12]}, "height_over_the_clean_face's_outermost_heavy_atom_ang": 0.3, "binding_energy_eV": {"r²SCAN": 1122.96, "HSE06": 1122.98, "PBEsol": 1122.82}, "shifts": [{"from": "free GaEt3's Ga bonded to 3 C", "eV": {"r²SCAN": 0.2, "HSE06": 0.22, "PBEsol": 0.16}, "initial-state_part_in_r²SCAN_eV": 1.48, "final-state_part_in_r²SCAN_eV": -1.28}], "in_r²SCAN": {"bader_charge_without_and_with_the_hole_e": [1.5, 1.75], "species'_gain_of_bader_electrons_with_the_hole": 0.47, "correction_for_the_hole's_images_already_included_eV": 1.98}}, {"line": "C 1s", "atom": "C2", "which_is": "C in C2H5, bonded to 2 H and C, and to Si of the surface", "atoms_like_it_with_itself": 2, "bond_lengths_ang": {"H": [1.09, 1.09], "C": [1.53], "surface Si": [1.88]}, "height_over_the_clean_face's_outermost_heavy_atom_ang": 1.5, "binding_energy_eV": {"r²SCAN": 289.12, "HSE06": 289.15, "PBEsol": 289.24}, "shifts": [{"from": "free GaEt3's C bonded to 2 H, C and Ga", "eV": {"r²SCAN": -0.36, "HSE06": -0.37, "PBEsol": -0.37}, "initial-state_part_in_r²SCAN_eV": 0.66, "final-state_part_in_r²SCAN_eV": -1.02}], "in_r²SCAN": {"bader_charge_without_and_with_the_hole_e": [-0.76, -1.43], "species'_gain_of_bader_electrons_with_the_hole": 0.27, "range_of_the_like_atoms'_initial-state_shifts_from_this_one_eV": [0.0, 0.07], "correction_for_the_hole's_images_already_included_eV": 2.11}}, {"line": "C 1s", "atom": "C3", "which_is": "C in C2H5Ga, bonded to 2 H, C and Ga", "atoms_like_it_with_itself": 1, "bond_lengths_ang": {"H": [1.09, 1.09], "C": [1.51], "Ga": [2.0]}, "height_over_the_clean_face's_outermost_heavy_atom_ang": 2.2, "binding_energy_eV": {"r²SCAN": 289.54, "HSE06": 289.54, "PBEsol": 289.67}, "shifts": [{"from": "free GaEt3's C bonded to 2 H, C and Ga", "eV": {"r²SCAN": 0.06, "HSE06": 0.02, "PBEsol": 0.07}, "initial-state_part_in_r²SCAN_eV": 1.28, "final-state_part_in_r²SCAN_eV": -1.22}], "in_r²SCAN": {"bader_charge_without_and_with_the_hole_e": [-0.25, -1.15], "species'_gain_of_bader_electrons_with_the_hole": 0.29, "correction_for_the_hole's_images_already_included_eV": 2.15}}, {"line": "C 1s", "atom": "C4", "which_is": "C in C2H5Ga, bonded to 3 H and C", "atoms_like_it_with_itself": 1, "bond_lengths_ang": {"H": [1.09, 1.09, 1.16], "C": [1.51]}, "height_over_the_clean_face's_outermost_heavy_atom_ang": 1.9, "binding_energy_eV": {"r²SCAN": 291.26, "HSE06": 291.33, "PBEsol": 291.19}, "shifts": [{"from": "free GaEt3's C bonded to 3 H and C", "eV": {"r²SCAN": 0.94, "HSE06": 1.0, "PBEsol": 0.84}, "initial-state_part_in_r²SCAN_eV": 2.68, "final-state_part_in_r²SCAN_eV": -1.74}], "in_r²SCAN": {"bader_charge_without_and_with_the_hole_e": [-0.09, -1.08], "species'_gain_of_bader_electrons_with_the_hole": 0.25, "correction_for_the_hole's_images_already_included_eV": 2.11}}, {"line": "C 1s", "atom": "C5", "which_is": "C in C2H5, bonded to 3 H and C", "atoms_like_it_with_itself": 2, "bond_lengths_ang": {"H": [1.09, 1.09, 1.09], "C": [1.53]}, "height_over_the_clean_face's_outermost_heavy_atom_ang": 2.6, "binding_energy_eV": {"r²SCAN": 290.13, "HSE06": 290.13, "PBEsol": 290.15}, "shifts": [{"from": "free GaEt3's C bonded to 3 H and C", "eV": {"r²SCAN": -0.19, "HSE06": -0.21, "PBEsol": -0.19}, "initial-state_part_in_r²SCAN_eV": 0.92, "final-state_part_in_r²SCAN_eV": -1.11}], "in_r²SCAN": {"bader_charge_without_and_with_the_hole_e": [0.03, -1.08], "species'_gain_of_bader_electrons_with_the_hole": 0.18, "correction_for_the_hole's_images_already_included_eV": 2.26}}, {"line": "Si 2p3/2", "atom": "Si6", "which_is": "surface Si bonded to 3 N, and to C of the species", "atoms_like_it_with_itself": 2, "bond_lengths_ang": {"N": [1.71, 1.77, 1.8], "species C": [1.88]}, "height_over_the_clean_face's_outermost_heavy_atom_ang": -0.2, "binding_energy_eV": {"r²SCAN": 106.63, "HSE06": 106.66, "PBEsol": 106.59}, "shifts": [{"from": "the substrate's own line", "eV": {"r²SCAN": -0.17, "HSE06": -0.15, "PBEsol": -0.14}, "initial-state_part_in_r²SCAN_eV": -0.14, "final-state_part_in_r²SCAN_eV": -0.03}], "in_r²SCAN": {"bader_charge_without_and_with_the_hole_e": [2.96, 2.53], "correction_for_the_hole's_images_already_included_eV": 1.94}}, {"line": "N 1s", "atom": "N7", "which_is": "surface N bonded to 2 Si, and to Ga of the species", "atoms_like_it_with_itself": 3, "bond_lengths_ang": {"Si": [1.71, 1.74], "species Ga": [2.01]}, "height_over_the_clean_face's_outermost_heavy_atom_ang": -0.3, "binding_energy_eV": {"r²SCAN": 402.23, "HSE06": 402.27, "PBEsol": 402.44}, "shifts": [{"from": "the substrate's own line", "eV": {"r²SCAN": -0.4, "HSE06": -0.39, "PBEsol": -0.37}, "initial-state_part_in_r²SCAN_eV": -0.12, "final-state_part_in_r²SCAN_eV": -0.28}], "in_r²SCAN": {"bader_charge_without_and_with_the_hole_e": [-2.08, -1.6], "range_of_the_like_atoms'_initial-state_shifts_from_this_one_eV": [-0.08, 0.26], "correction_for_the_hole's_images_already_included_eV": 1.93}}], "agreement_of_the_functionals": {"shifts_whose_sign_they_agree_on": 6, "shifts_whose_sign_they_disagree_on": 0, "other_shifts_within_0.1_eV_of_zero_in_one_or_more": 1, "their_mean_span": "0.05 eV, or 15% of the shifts' mean size"}, "clean_face's_top_atoms'_binding_energies_in_r²SCAN_eV": ["N bonded to 3 Si, 0.0 Å deep: 404.16", "Si bonded to 3 N, 0.5 Å deep: 107.24", "N bonded to 2 Si, 0.2 Å deep: 401.74", "Si bonded to 4 N, 1.6 Å deep: 106.64", "N bonded to 3 Si, 1.7 Å deep: 402.12", "N bonded to 3 Si, 1.7 Å deep: 402.98"], "structure": {"about": "In Å, with z along the outward normal. The atoms with lines are numbered, and the rest of the species and the slab's nearest atoms follow.", "cell_ang": [[13.158, 0.0, 0.0], [-6.579, 11.395, 0.0], [0.0, 0.0, 21.0]], "atoms": ["Ga1 0.00 0.00 0.00", "C2 2.27 1.58 1.14", "C3 0.03 -0.83 1.82", "C4 0.41 -2.27 1.60", "C5 -3.32 0.77 2.24", "Si6 1.60 2.20 -0.50", "N7 -0.09 1.92 -0.61", "C 1.55 2.29 2.30", "H 1.67 3.37 2.25", "H 0.48 2.08 2.32", "H 1.96 1.96 3.26", "H 2.24 0.51 1.26", "H 3.33 1.84 1.15", "C -2.43 1.26 1.09", "H -3.02 1.24 3.18", "H -4.37 1.03 2.07", "H -3.28 -0.31 2.38", "H -2.66 2.30 0.85", "H -1.40 1.29 1.44", "H 0.05 -2.65 0.56", "H 1.47 -2.47 1.73", "H -0.15 -3.01 2.17", "H 0.72 -0.35 2.51", "H -0.98 -0.76 2.23", "Si -1.11 2.34 -1.95", "N 2.14 1.50 -2.03", "N 2.22 3.89 -0.40", "Si 1.29 -2.43 -0.76", "Si -2.67 0.28 -0.51", "N -1.62 -1.08 -0.63", "N 1.82 -0.88 -0.64", "N 4.71 2.50 -0.59", "N -4.49 2.85 -0.58", "N 2.28 -3.80 -0.37", "N 0.23 -2.54 -2.09", "N -4.43 -0.01 -0.41", "N -0.18 -5.14 -0.56", "N -2.31 1.10 -2.03", "Si 3.89 3.85 -0.83", "N -0.19 2.37 -3.47", "Si 2.64 -0.15 -1.99", "Si 1.54 2.24 -3.48", "Si -1.47 -2.12 -1.98", "N -2.12 3.78 -1.90", "Si -5.23 1.45 -0.83", "Si 1.42 5.32 -0.83", "Si 1.40 -5.25 -0.81", "Si -3.86 3.59 -1.95"]}, "run_times": ["the ground state of a slab in VASP, in PBEsol and then r²SCAN and then HSE06, with its answer to a field (145 atoms): 1,307 s on 16 vCPUs (AMD EPYC).", "a core hole of a slab in VASP, in PBEsol and then r²SCAN and then HSE06, 7 runs (145 atoms): 687 to 976 s each on 16 vCPUs (AMD EPYC, Intel Xeon)."]}